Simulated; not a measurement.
{"material": "amorphous SiO₂/largely crystalline HfO₂ with an oxide layer of 50% B and 50% Sr", "family": "dipole layers between amorphous silica and largely crystalline hafnia", "design": {"dopant": "B", "codopant": "Sr", "share": 50}, "added_cations_1e14_per_cm2": {"B": 3.63, "Sr": 3.63}, "method": "Learned potentials made this structure. NEP89 quenched the two films, and PET-MAD relaxed them, and then, with every mass set to 25 u, melted the middle of the stack at 5000 K, held it at 3200 K for 4.5 ps, cooled it to 1400 K in 9 ps and then to 100 K, and relaxed it. r²SCAN at 500 eV (PAW, Γ point, dipole correction) then relaxed it for up to 12 steps, towards 0.12 eV/Å. Atoms tagged 0 stayed where the potentials put them, and those tagged 2 moved as one body. The undoped stacks' and crystalline oxides' values were calculated beforehand in the DFT code, with the same PAW files. A threshold shift is the vacuum step of a blank, which is the same stack with a layer of HfO₂, less this stack's.", "check_against_measurements": "This method missed its check: for six elements, differences between mean shifts were 0.32 V off, where 0.25 was allowed and predicting no change gives 0.44. That supports a large change's direction, and not its size. The other quantities are unchecked. No measured shift was compared for B. Measured with Sr alone, in other stacks: the most negative of five caps of unknown dose (Kirsch et al., Applied Physics Letters, 2008), whose shifts were 0.25 to 0.6 V in size (Sivasubramani et al., VLSI Symposium 2007).", "limits": "There is no silicon channel, gate metal or fixed charge, and the layer was put at the interface by hand. The potentials have no explicit long-range electrostatics. PET-MAD's energies favour large dipoles more than r²SCAN's do, so it probably exaggerates differences between layers. The slab's free faces can set its gap. The melt's height is fixed by an assumed volume for each oxide, which the added thickness mostly repeats.", "note": "This is one small glass. Its step scatters from glass to glass by 0.6 to 1.2 V, depending on the layer, so only the mean of many is a prediction. A state's shares are as the DFT code divides it among the atoms, and another division would give other shares.", "zero_of_the_shifts": "The blank only adds HfO₂ to HfO₂, which should shift nothing, yet its vacuum step lies 0.26 ± 0.05 V from that of the stack with no layer, for an unknown cause. So the zero of these shifts is unsure by about that much, and those from the blank were mostly more negative than the measured ones.", "threshold_shift_of_all_cells_V": {"mean": -0.779, "standard_error": 0.09, "cells": 127, "mean_from_the_stack_with_no_layer": -0.516}, "r2SCAN": {"vacuum_step_hafnia_less_silica_eV": -0.904, "slab_gap_eV": 3.735, "highest_filled_state_shares": {"Si": 0.05, "O": 0.95, "Hf": 0.0, "B": 0.0, "Sr": 0.0}, "lowest_empty_state_shares": {"Si": 0.02, "O": 0.48, "Hf": 0.22, "B": 0.01, "Sr": 0.27}, "threshold_shift_V": 0.508, "largest_force_left_eV_per_angstrom": 0.067, "dopants": {"B": {"effective_coordination_number": 2.97, "oxygen_bond_angstrom": 1.374, "share_of_its_oxygens_on_Si": 0.33, "share_of_its_oxygens_on_Hf": 0.58}, "Sr": {"effective_coordination_number": 5.39, "oxygen_bond_angstrom": 2.529, "share_of_its_oxygens_on_Si": 0.43, "share_of_its_oxygens_on_Hf": 0.76}}, "Si_O_Si_bridges": 43, "oxygens_on_one_Si": 11, "O_O_bonds": 0}, "structure_from_the_learned_potentials": {"cell_angstrom": [10.5, 10.5, 30.0], "elements": "Si O O Si Si Si Si O O Si Si O Si O O O O O O Si O O Si O O O O Si O Si O Si O O O O O O Si O O O Si O Si O Si Si O Si O Si Si O O Si O O O O O O O Si O Si O O O O O O O O O O Hf O O O O O O Hf Hf O Hf Hf Hf Hf O Hf O O Hf Hf Hf O O O O O O Hf Hf O O O O O O O Hf O O Hf O O O O O Hf O Hf O O O O O O O Hf O Hf O Hf Hf O O O Hf O Hf Hf O O O B O O B O O B O B O O Sr Sr Sr Sr", "tags": "111001111100101010001101100110101000101010111000011100101001101101110101111211211211111112111211211121221121112122111221211122121221121121112211111111111111111111", "positions_angstrom": [[1.267, 9.102, 11.687], [4.3, 4.655, 10.786], [4.985, 9.244, 12.7], [3.596, 3.694, 6.722], [5.059, 10.08, 8.542], [8.858, 4.743, 11.856], [2.635, 7.416, 13.78], [10.244, 9.293, 12.138], [9.835, 9.898, 19.746], [0.567, 6.348, 10.826], [6.963, 6.134, 8.31], [6.933, 4.547, 8.6], [9.027, 9.805, 11.196], [4.485, 0.013, 5.332], [8.886, 4.132, 13.439], [4.47, 0.942, 7.846], [1.788, 10.477, 10.948], [0.477, 1.61, 7.989], [4.698, 9.013, 7.394], [1.615, 8.083, 7.181], [3.232, 6.598, 12.526], [10.323, 6.048, 9.412], [4.222, 6.594, 6.675], [1.639, 2.545, 11.856], [7.72, 3.713, 11.03], [10.227, 4.294, 7.331], [6.672, 10.283, 8.709], [4.891, 10.344, 11.552], [3.465, 5.714, 14.899], [5.058, 1.201, 6.329], [10.016, 3.75, 11.109], [3.952, 9.093, 5.93], [9.71, 10.274, 9.776], [4.401, 7.62, 5.394], [2.312, 8.982, 5.972], [0.42, 6.954, 7.109], [9.967, 6.104, 11.962], [8.428, 6.353, 7.607], [4.337, 3.359, 9.769], [5.656, 6.439, 7.417], [1.304, 7.8, 10.724], [4.059, 3.789, 8.27], [10.21, 10.418, 18.254], [3.285, 2.136, 10.039], [7.218, 3.262, 9.575], [4.502, 2.638, 5.878], [7.608, 0.792, 7.81], [0.862, 3.185, 7.806], [8.03, 2.126, 8.681], [7.074, 7.194, 11.14], [9.017, 0.777, 17.56], [2.589, 1.358, 11.248], [9.959, 5.845, 7.848], [2.048, 3.235, 6.706], [7.853, 8.643, 11.32], [10.395, 0.1, 8.243], [7.004, 7.128, 9.538], [1.39, 3.783, 9.233], [3.802, 5.15, 6.074], [4.477, 9.848, 10.052], [5.026, 4.905, 13.267], [8.996, 0.065, 7.381], [1.384, 7.025, 14.754], [4.529, 5.791, 11.952], [0.916, 9.347, 7.982], [1.065, 3.765, 10.832], [5.753, 2.627, 9.85], [5.491, 7.005, 11.524], [6.688, 1.162, 6.494], [1.69, 5.21, 11.169], [2.917, 7.122, 7.59], [7.652, 5.931, 11.913], [4.18, 0.606, 20.657], [1.332, 3.654, 17.057], [3.663, 5.053, 17.285], [6.81, 0.296, 24.668], [4.586, 6.984, 16.363], [6.77, 0.498, 13.8], [8.74, 6.072, 23.028], [1.301, 3.72, 20.114], [8.73, 5.305, 15.452], [10.004, 4.032, 22.287], [1.154, 0.572, 17.883], [5.041, 9.865, 14.575], [7.606, 5.317, 17.082], [5.051, 7.773, 18.498], [2.804, 1.075, 19.036], [5.604, 6.487, 20.039], [0.201, 2.398, 21.301], [5.338, 5.872, 23.538], [9.181, 7.649, 20.903], [5.683, 2.281, 21.701], [6.007, 5.692, 16.003], [3.65, 9.464, 23.496], [5.397, 9.69, 19.784], [10.38, 5.95, 21.724], [7.676, 7.65, 22.322], [3.76, 2.934, 19.82], [3.305, 0.453, 15.489], [10.164, 8.951, 17.453], [6.722, 4.874, 24.512], [3.852, 1.908, 17.379], [0.442, 7.573, 22.792], [5.57, 9.915, 23.478], [2.91, 7.648, 19.242], [6.55, 8.289, 20.654], [7.484, 2.739, 22.578], [6.394, 6.015, 21.817], [5.514, 0.938, 15.903], [3.768, 8.018, 21.11], [2.062, 2.535, 22.413], [1.108, 7.772, 19.98], [2.814, 0.607, 22.24], [6.136, 7.943, 23.648], [0.402, 4.536, 14.772], [9.84, 7.386, 18.892], [3.754, 5.696, 19.94], [6.455, 0.328, 21.861], [4.696, 4.159, 22.515], [6.383, 2.652, 19.864], [3.583, 6.604, 24.04], [2.943, 4.152, 21.34], [2.632, 7.346, 17.219], [7.72, 2.127, 18.488], [8.618, 9.33, 22.939], [9.962, 0.864, 22.383], [0.322, 6.028, 17.636], [8.975, 2.459, 24.617], [8.084, 7.086, 17.942], [1.911, 5.698, 22.006], [4.53, 1.35, 23.064], [0.054, 4.064, 18.543], [9.783, 5.516, 19.822], [8.252, 0.988, 23.499], [3.421, 9.662, 18.791], [10.259, 9.35, 21.702], [8.376, 4.115, 23.713], [9.498, 2.456, 19.68], [1.538, 0.897, 20.549], [6.259, 5.15, 18.795], [2.533, 7.731, 22.796], [1.529, 9.662, 22.544], [4.794, 3.765, 18.22], [1.718, 5.528, 16.257], [3.676, 8.195, 14.83], [6.573, 0.197, 18.656], [5.846, 8.547, 15.784], [4.139, 4.642, 14.317], [6.446, 3.151, 17.149], [8.491, 0.553, 12.106], [9.559, 4.711, 14.539], [3.971, 3.38, 14.719], [8.773, 3.747, 17.683], [7.187, 0.544, 12.499], [3.79, 0.905, 12.24], [4.237, 1.152, 16.278], [2.079, 8.834, 13.062], [6.287, 0.632, 11.474], [7.675, 9.331, 16.908], [1.592, 9.179, 15.956], [6.509, 3.015, 14.5], [1.772, 2.511, 14.812]]}, "structure_after_r2SCAN": {"cell_angstrom": [10.5, 10.5, 30.0], "elements": "Si O O Si Si Si Si O O Si Si O Si O O O O O O Si O O Si O O O O Si O Si O Si O O O O O O Si O O O Si O Si O Si Si O Si O Si Si O O Si O O O O O O O Si O Si O O O O O O O O O O Hf O O O O O O Hf Hf O Hf Hf Hf Hf O Hf O O Hf Hf Hf O O O O O O Hf Hf O O O O O O O Hf O O Hf O O O O O Hf O Hf O O O O O O O Hf O Hf O Hf Hf O O O Hf O Hf Hf O O O B O O B O O B O B O O Sr Sr Sr Sr", "tags": "111001111100101010001101100110101000101010111000011100101001101101110101111211211211111112111211211121221121112122111221211122121221121121112211111111111111111111", "positions_angstrom": [[1.318, 9.187, 11.646], [4.336, 4.751, 10.73], [5.145, 9.297, 12.672], [3.596, 3.694, 6.722], [5.059, 10.08, 8.542], [8.936, 4.802, 11.869], [2.769, 7.555, 13.728], [10.313, 9.399, 12.165], [9.976, 10.203, 19.622], [0.597, 6.41, 10.8], [6.963, 6.134, 8.31], [6.933, 4.547, 8.6], [9.089, 9.848, 11.195], [4.485, 0.013, 5.332], [8.955, 4.263, 13.478], [4.47, 0.942, 7.846], [1.813, 10.576, 10.915], [0.477, 1.61, 7.989], [4.698, 9.013, 7.394], [1.615, 8.083, 7.181], [3.286, 6.713, 12.447], [10.309, 6.06, 9.418], [4.222, 6.594, 6.675], [1.766, 2.63, 11.88], [7.826, 3.754, 11.007], [10.227, 4.294, 7.331], [6.672, 10.283, 8.709], [4.96, 10.351, 11.502], [3.607, 5.956, 14.817], [5.058, 1.201, 6.329], [10.112, 3.771, 11.221], [3.952, 9.093, 5.93], [9.757, 10.288, 9.771], [4.401, 7.62, 5.394], [2.312, 8.982, 5.972], [0.42, 6.954, 7.109], [10.033, 6.168, 11.965], [8.428, 6.353, 7.607], [4.382, 3.417, 9.769], [5.656, 6.439, 7.417], [1.296, 7.88, 10.688], [4.059, 3.789, 8.27], [10.362, 10.685, 18.124], [3.348, 2.185, 10.04], [7.259, 3.284, 9.583], [4.502, 2.638, 5.878], [7.608, 0.792, 7.81], [0.862, 3.185, 7.806], [8.03, 2.126, 8.681], [7.146, 7.237, 11.116], [9.189, 1.052, 17.394], [2.664, 1.413, 11.249], [9.959, 5.845, 7.848], [2.048, 3.235, 6.706], [7.952, 8.665, 11.299], [10.395, 0.1, 8.243], [7.047, 7.15, 9.518], [1.39, 3.783, 9.233], [3.802, 5.15, 6.074], [4.466, 9.831, 10.039], [5.085, 5.016, 13.194], [8.996, 0.065, 7.381], [1.505, 7.209, 14.706], [4.575, 5.893, 11.882], [0.916, 9.347, 7.982], [1.134, 3.816, 10.841], [5.791, 2.689, 9.908], [5.562, 7.087, 11.482], [6.688, 1.162, 6.494], [1.744, 5.285, 11.102], [2.917, 7.122, 7.59], [7.711, 5.972, 11.892], [4.346, 0.832, 20.541], [1.478, 3.868, 16.985], [3.869, 5.264, 17.188], [6.976, 0.566, 24.548], [4.762, 7.224, 16.273], [6.769, 0.758, 13.654], [8.906, 6.342, 22.908], [1.472, 3.984, 20.002], [8.967, 5.628, 15.379], [10.17, 4.302, 22.166], [1.316, 0.823, 17.77], [5.137, 10.087, 14.496], [7.769, 5.588, 16.947], [5.221, 8.036, 18.396], [2.967, 1.313, 18.932], [5.781, 6.744, 19.916], [0.368, 2.666, 21.192], [5.503, 6.142, 23.417], [9.349, 7.92, 20.78], [5.835, 2.56, 21.577], [6.182, 5.95, 15.849], [3.816, 9.733, 23.376], [5.582, 9.939, 19.659], [10.543, 6.22, 21.622], [7.842, 7.92, 22.201], [3.949, 3.171, 19.77], [3.458, 0.671, 15.457], [10.319, 9.213, 17.337], [6.888, 5.143, 24.391], [4.05, 2.141, 17.322], [0.608, 7.843, 22.671], [5.736, 10.184, 23.357], [3.073, 7.909, 19.14], [6.72, 8.549, 20.54], [7.65, 3.008, 22.458], [6.554, 6.281, 21.696], [5.68, 1.156, 15.838], [3.943, 8.254, 21.002], [2.228, 2.805, 22.292], [1.272, 8.099, 19.864], [2.98, 0.877, 22.12], [6.301, 8.213, 23.528], [0.557, 4.707, 14.683], [10.004, 7.636, 18.778], [3.943, 5.937, 19.834], [6.621, 0.598, 21.74], [4.862, 4.429, 22.394], [6.549, 2.913, 19.731], [3.749, 6.874, 23.919], [3.108, 4.42, 21.238], [2.822, 7.548, 17.139], [7.901, 2.392, 18.37], [8.784, 9.599, 22.819], [10.128, 1.134, 22.263], [0.534, 6.273, 17.579], [9.14, 2.729, 24.497], [8.26, 7.353, 17.813], [2.076, 5.968, 21.885], [4.696, 1.62, 22.944], [0.202, 4.324, 18.454], [9.941, 5.786, 19.725], [8.418, 1.258, 23.378], [3.576, 9.905, 18.68], [10.432, 9.622, 21.573], [8.542, 4.385, 23.592], [9.658, 2.712, 19.566], [1.701, 1.162, 20.44], [6.446, 5.415, 18.671], [2.699, 8.001, 22.675], [1.694, 9.932, 22.424], [4.989, 3.993, 18.148], [1.894, 5.719, 16.186], [3.798, 8.396, 14.751], [6.769, 0.448, 18.555], [5.973, 8.81, 15.713], [4.21, 4.825, 14.264], [6.617, 3.407, 17.027], [8.542, 0.629, 12.045], [9.718, 4.917, 14.491], [3.995, 3.584, 14.699], [8.926, 4.027, 17.58], [7.22, 0.675, 12.367], [3.871, 0.914, 12.217], [4.41, 1.375, 16.223], [2.196, 8.959, 12.982], [6.353, 0.627, 11.315], [7.835, 9.593, 16.772], [1.759, 9.371, 15.882], [6.596, 3.219, 14.424], [1.813, 2.647, 14.762]]}, "run_times": ["melt and quench of 2 cells with the learned potential PET-MAD, 64 runs (162 atoms): 2,868 to 6,389 s each on 4 vCPUs (AMD EPYC).", "r²SCAN relaxation, 128 runs (162 atoms): 114 to 1,656 s each on 16 vCPUs (AMD EPYC, Intel Xeon).", "HSE06 single point, 4 runs (162 atoms): 556 to 766 s each on 16 vCPUs (AMD EPYC, Intel Xeon)."]}